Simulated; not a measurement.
{"formula": "MgSc5N6", "space_group": "C2/m", "property": "orbital make-up of the electronic states", "method": {"name": "r²SCAN, with Löwdin's projections of the states", "program": "our DFT code", "known_error": "In our tests on 61 crystals, our DFT code and VASP agreed within 0.05 eV on a centre and 1 point on a share nine times in ten, but another choice of orbitals often changes a share by 10 to 60% of itself, and typically moves a centre by 0.1 eV, or by 0.3 for an early metal's d and 0.7 for a metal's p."}, "notes": ["Our DFT code projects the states on free atoms' orbitals, made orthogonal by Löwdin's method, and our own script averages over energy, so counts and shares are approximate.", "A shell's centre is the mean energy of the middle 80% of its filled states, over all its element's atoms, and its marks are the means around their 10% and 90% points. Its count includes its share of the bonds, so a formally empty shell has one too.", "What a shell has below the lowest energy that is counted, as in the 2s bands of N, O and F, is left out, so its count can be short.", "Energies are from the Fermi level, and states are counted down to −12 eV. A shell may have gaps between its marks, so its centre is a mean and needn't be a level. Weight in a distant band can pull a mark far out, and the centre too.", "Densities of states are of both spins, and are converged to about 5%, except beside narrow peaks and in dips. Those at the Fermi level are averaged over about 0.1 eV, so beside a steep edge they take in its tail.", "The rest of the states lies in shells that aren't named, such as most elements' outer s, or in no orbital, as between the atoms. Most metals' empty p shells aren't projected on, so their neighbours' counts and shares take in part of that weight.", "The d shell of Sc is wide enough to take in part of the neighbours' states, so its weight in the filled states and at the Fermi level can be too high."], "structure": {"cell": {"a": 5.495, "b": 9.514, "c": 5.492, "beta": 109.52}, "sites": [["Mg", "2a", 0, 0, 0], ["Sc", "2d", 0, 0.5, 0.5], ["Sc", "4g", 0, 0.3328, 0], ["Sc", "4h", 0, 0.1656, 0.5], ["N", "4i", 0.2546, 0, 0.7453], ["N", "8j", 0.2462, 0.3302, 0.7482]], "relaxed_in": "r²SCAN", "starting_structure": "a calculated one from the Alexandria database"}, "values": {"filled_shells": {"Sc 3d": {"electrons_per_atom": 1.4, "centre_eV": -1.87, "lower_mark_eV": -3.4, "upper_mark_eV": -0.8}, "N 2p": {"electrons_per_atom": 4.3, "centre_eV": -1.73, "lower_mark_eV": -3.2, "upper_mark_eV": -0.4}}, "states_at_the_fermi_level_per_eV_per_atom": 0.26, "mean_states_per_eV_per_atom_in_ranges_from_the_fermi_level": {"−1.5 to 0 eV": 0.76, "−0.3 to 0 eV": 0.54, "0 to 0.3 eV": 0.18, "0 to 1.5 eV": 0.056}, "shares_at_the_fermi_level_percent": {"N 2p": 86, "Sc 3d": 11, "the rest": 3}, "states_at_the_fermi_level_per_eV_per_atom_of_its_element": {"Sc 3d": 0.071, "N 2p": 0.45}}, "ground_state": {"method": "r²SCAN", "program": "our DFT code", "energy_above_hull_meV_per_atom": 83, "magnetic_order": "none"}, "notes_on_the_results": {"notes": ["Within 1.5 eV of the Fermi level the density of states, per eV and atom and averaged over about 0.1 eV, is highest (1.20) at the lower end of that range. Within 1.5 eV of the Fermi level it is lowest (0.000) at +1.25 eV.", "The remaining notes are on the crystal's structure and ground state.", "The ground state's Fermi level lies about 0.8 eV below a gap of about 0.9 eV, with 1 hole between them for every 12 atoms."]}, "run_times": {"this_property": ["Our DFT code, r²SCAN single point with density of states (12 atoms, 448 k-points, 2,925-point k-mesh for the density of states): 37 s on 16 vCPUs (AMD EPYC)."]}}